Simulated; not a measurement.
{"property": "capture of carriers at a defect's level", "host": "bulk 2H-MoS₂", "formula": "MoS2", "space_group": "P6_3/mmc", "defect": "a vacancy of Mo", "symbol": "v_Mo", "level": "(-1/-2)", "series": ["Capture at the levels of v_Mo in bulk 2H-MoS₂", "Capture at the (-1/-2) level of v_Mo in bulk 2H-MoS₂, alone and with a neighbouring defect", "Capture at the (-1/-2) level of defects on a site of Mo in bulk 2H-MoS₂", "Capture at the (-1/-2) level of a vacancy on a cation's site, in several hosts"], "method": "Every value is calculated by DFT, and not measured, in our plane-wave PAW DFT code. Each is under its method's name: the screened hybrid HSE06; DD-r²SCAN, which is r²SCAN with a share of 1/ε∞ = 0.084 of unscreened exact exchange; the middle-range hybrid HISS; or plain r²SCAN, whose gap is too narrow. The cell has 120 sites, on the measured lattice (Physical Review B 65, 0921051, 2002), with one mean-value k-point and smooth cutoffs centred on 300 eV (HSE06 and HISS) and 450 eV (DD-r²SCAN and r²SCAN). Each charge's start came from a search of many sites, shapes and spins in r²SCAN and HSE06, on an earlier build. HSE06 relaxed those starts. To find two states that a downhill path joins, one charge's structure is then given the other charge and relaxed. Each method relaxed both states at those spins, and followed each along the line through the minima, with closed shells kept unpolarised. Lower electronic states were searched for at both minima's structures, and not at the other points. The points take a looser SCF tolerance than the default, which moved a test's energy by under 0.2 meV. Where the carrier leaves its orbital on the defect, the difference of the two curves is extended as a straight line. Levels have Kumagai and Oba's correction (Phys. Rev. B 89, 195205), and count from that method's own band edges. The ions beyond the cell are added, as a second vibration that a point charge displaces, to the relaxation energies, Huang–Rhys factors, light, barriers and cross-sections. Cross-sections follow Alkauskas, Yan and Van de Walle (Phys. Rev. B 90, 075202), on each method's anharmonic curves. All take HSE06's electron–phonon coupling with the bands within 26 meV of the edge, uncorrected for the cell's charge, and a point charge's Sommerfeld factor at HSE06's harmonic mean mass. That analysis is by our own code. There is no spin–orbit coupling, dispersion term, vibrational entropy or narrowing of the gap by vibrations.", "lab_check": {"result": "This kind missed most of the marks that were set before it was compared with measurements. Only its levels passed. The figures are HSE06's, mostly for Si, Ge and GaN, and no gate oxide or silicon nitride was checked.", "levels": "Passed in HSE06 and DD-r²SCAN, and missed in the other two. 55 of 57 were found, and missed by 0.13 eV on average (10% of the gap), and by up to 0.67. DD-r²SCAN's missed by 0.13, HISS's by 0.18 and r²SCAN's by 0.28. Differences within a host missed by 0.14 eV, which is 90% of their mean size, though those over 0.2 eV had the right sign in 93% of pairs. The only three in oxides (Ga₂O₃ and ZnO) were all about 0.4 eV too shallow (34 to 71% of their depth). HSE06's gaps of GaN and AlN are 8% too narrow, and the other hybrids' 5 to 16% too wide. Oxides' gaps may be further off.", "relaxation_energies": "Missed. 20 were too large by 0.17 eV on average (53% of the measured mean), as an offset and not a factor, and the other hybrids' were larger still. In GaN about 0.07 eV of that comes from how the measured ones are defined. Changes within a host were good to 28%, and those over 0.1 eV had the right sign in 96% of pairs. Ten phonon energies were 37% too low, largely as they leave out the ions beyond the cell.", "light": "Missed. All 16 energies were too low, by 0.45 eV on average (17%; DD-r²SCAN's missed by 12% and HISS's by 11%) and by up to 1.3 in ZnO, though changes over 0.2 eV within a host all had the right sign. Ten widths in GaN were within 11% on average, but their order was unreliable.", "cross_sections": "Missed badly. 30 of 44 got a value. The 16 that release under three times their relaxation energy were off by a median factor of 10, and by up to 10⁵. The other 14 were off by a median factor of about 6,000, and by up to 10¹⁰ or more, nearly all too low, as were all 7 at attractive centres.", "barriers": "Missed. The cross-sections' own had a value for only 11, which missed by 0.02 eV on average, or as much as their size. Of the 16 classical barriers on the curves, 8 were under 0.1 eV, and the rest were 0.12 to 2.3 eV. So a high barrier or a small cross-section here doesn't show that the real capture is slow."}, "known_error": "A random sample, of 69 levels of 25 defects, was repeated in HSE06 in a cell about twice as large, at one k-point. In gaps over 2 eV the levels moved by 0.3% of the gap on average, the relaxation energies by 1.5% of their mean and the barriers by 5% of theirs. In narrower gaps those were 1.3%, 7% and 27%, the last mostly in a few cases. Cross-sections typically moved under twofold, but at worst by over 10⁵ (in Ge). By the later, fuller set of those repeats, about one in nine distances between the minima, and one in seven Huang–Rhys factors, moved by 10% or more. Searching 26 crossings in all coordinates changed their barriers by about 20% of their mean, and lowered 5 by over 0.1 eV. In a small cell, VASP's HSE06 repeated 172 sums of the two relaxation energies to 0.3% of their mean in the wider gaps, and to 0.5% in the narrower. In one more it ended in another electronic state, and was 55% higher. A barrier that rests on an extended curve is rough. Searching 61 defects again, with three times the random moves, found a lower state at 7 of their 183 stable charges (4%).", "definitions": "Q is the mass-weighted distance along the straight line from the higher charge's minimum (x = 0) to the lower's (x = 1). A charge's relaxation energy is its energy at the other's structure above its own minimum. Its phonon energy is from the cell's curvature along Q about that minimum, and its Huang–Rhys factor counts the phonons in its relaxation. A barrier on the curves is the least classical energy at which the two states meet, with the carrier at its band's edge. Tunnelling or a crossing off the line can make a real activation energy far lower, and a repulsive centre's field adds to it. Marcus's is (released − λ)²/4λ, for the mean relaxation energy λ, where the two are within twofold. A capture is inverted if it releases more than the final charge's relaxation energy. Light's energies are vertical ones, between the level and that band's edge. They're given where they lie in the gap and both charges keep the carrier on the defect, and don't show that it glows. A width is at half height, for a Gaussian. It takes one vibration along the line for all those in the cell, and so is narrower than they would give wherever soft and stiff ones both take part. A cross-section is for direct capture by many phonons alone, into one final structure, and is the coefficient over √(3kT/m), with the density-of-states mass. It leaves out capture through excited or hydrogen-like states, other vibrations, Auger capture and light, so a real one can be far larger. The carrier is taken to be in its band, though many oxides trap holes by themselves. A host's atom between the sites, with an empty site beside it, has sometimes just swung aside by about 1 Å, with its bonds whole. A small v is a vacancy.", "notes_with_values_in_HSE06_unless_they_name_another_method": ["Some of these results are doubtful; see the notes after them."], "band_gap_eV": {"HSE06": 1.34, "DD-r²SCAN": 1.37, "HISS": 1.33, "r²SCAN": 0.99}, "distance_between_the_minima_u½Å": {"HSE06": 1.69, "DD-r²SCAN": 1.47, "HISS": 0.55, "r²SCAN": 1.08}, "longest_move_of_an_atom_Å": {"HSE06": 0.07, "DD-r²SCAN": 0.06, "HISS": 0.02, "r²SCAN": 0.04}, "states": [{"charge": -1, "net_spin_μB": 1, "structure_in_HSE06": "A 6-fold site of Mo is empty. Of the host's other atoms, these have drawn together: S–S from 3.11 to 2.03 Å.", "relaxation_energy_eV": {"HSE06": 0.12, "DD-r²SCAN": 0.09, "HISS": 0.03, "r²SCAN": 0.06}, "phonon_energy_meV": {"HSE06": 18, "DD-r²SCAN": 19, "HISS": 27, "r²SCAN": 20}, "Huang_Rhys_factor": {"HSE06": 6.3, "DD-r²SCAN": 5.0, "HISS": 0.99, "r²SCAN": 2.9}}, {"charge": -2, "net_spin_μB": 0, "structure_in_HSE06": "A 6-fold site of Mo is empty. Of the host's other atoms, these have drawn together: S–S from 3.11 to 2.03 Å.", "relaxation_energy_eV": {"HSE06": 0.15, "DD-r²SCAN": 0.11, "HISS": 0.02, "r²SCAN": 0.06}, "phonon_energy_meV": {"HSE06": 21, "DD-r²SCAN": 21, "HISS": 25, "r²SCAN": 21}, "Huang_Rhys_factor": {"HSE06": 6.9, "DD-r²SCAN": 5.2, "HISS": 0.9, "r²SCAN": 2.9}}], "agreement_between_methods": {"the_level_lies": {"in the gap's upper half": "HSE06, DD-r²SCAN, HISS and r²SCAN"}, "the_lower_barrier_on_the_curves_is": {"the electron's": "DD-r²SCAN and r²SCAN"}, "the_electron's_capture_is": {"inverted": "HSE06, DD-r²SCAN, HISS and r²SCAN"}, "the_hole's_capture_is": {"inverted": "HSE06, DD-r²SCAN, HISS and r²SCAN"}, "range_of_λ_among_the_hybrids_as_percent_of_its_mean": 124}, "atoms_in_HSE06": {"orbital_that_takes_the_carrier": "By Löwdin's projections at x = 0.5 and one k-point, which can make like atoms differ, it has 21% on Mo5 (mostly d), 21% on Mo6 (mostly d), 8% on Mo4 (mostly d) and 8% on Mo3 (mostly d), and 4% on the half of the atoms that is furthest from the defect.", "bonds_and_near_distances_that_change_most_Å_from_-1_to_-2": ["S2–S4 3.910 → 3.876", "S2–S6 3.005 → 2.971", "S3–S2 2.998 → 2.965", "S5–Mo3 2.346 → 2.377", "Mo4–S6 2.345 → 2.376", "S3–Mo3 2.346 → 2.376", "Mo4–S4 2.347 → 2.377", "Mo2–S6 2.345 → 2.318", "S5–Mo1 2.345 → 2.317"], "shortest_distances_between_a_vacancy's_neighbours_Å": ["S–S 2.03 → 2.03 (3.11 in the perfect crystal)", "S–S 3.00 → 2.97 (3.17 in the perfect crystal)", "S–S 3.00 → 2.97 (3.17 in the perfect crystal)", "S–S 3.00 → 2.97 (3.17 in the perfect crystal)", "S–S 3.01 → 2.97 (3.17 in the perfect crystal)", "S–S 3.07 → 3.05 (3.11 in the perfect crystal)"], "columns": "atom | place at x = 0, in Å from the defect's middle | move to x = 1, in Å | moments at x = 0 and 1, in μB | Bader charges likewise", "nearest_atoms": ["S1 | 0.00 1.46 -1.01 | 0.00 -0.05 0.00 | 0.02 0.00 | -0.26 -0.28", "S2 | 0.00 1.46 1.02 | 0.00 -0.05 0.00 | 0.02 0.00 | -0.26 -0.28", "S3 | 1.70 -0.95 1.53 | 0.01 -0.01 -0.01 | 0.04 0.00 | -0.62 -0.64", "S4 | -1.71 -0.96 -1.53 | 0.00 -0.01 0.01 | 0.04 0.00 | -0.62 -0.64", "S5 | 1.71 -0.95 -1.53 | 0.01 -0.01 0.01 | 0.05 0.00 | -0.62 -0.64", "S6 | -1.71 -0.96 1.53 | 0.00 -0.01 -0.01 | 0.04 0.00 | -0.62 -0.64", "Mo1 | 1.65 -2.73 0.00 | 0.04 0.03 0.00 | -0.21 0.00 | 1.40 1.41", "Mo2 | -1.65 -2.73 0.00 | -0.04 0.02 0.00 | -0.20 0.00 | 1.40 1.41", "Mo3 | 3.23 -0.04 0.00 | 0.02 0.06 0.00 | -0.02 0.00 | 1.38 1.33", "Mo4 | -3.23 -0.05 0.00 | -0.02 0.06 0.00 | -0.01 0.00 | 1.38 1.33", "Mo5 | -1.67 2.84 0.00 | -0.02 -0.07 0.00 | 0.53 0.00 | 1.29 1.24", "Mo6 | 1.67 2.84 0.00 | 0.02 -0.07 0.00 | 0.54 0.00 | 1.29 1.24"]}, "curves_in_HSE06": {"columns": "x | Q in u½Å | the cell's energy in eV above its own minimum, of v_Mo(-1) | of v_Mo(-2). Brackets mark a point that the curve leaves out, as one charge's electrons are changing their state there or before it, and a dash one that wasn't obtained.", "points": ["-4.40 | -7.43 | 2.609 | –", "-3.30 | -5.57 | 1.414 | –", "-2.22 | -3.75 | 0.617 | (1.079)", "-1.10 | -1.86 | 0.145 | 0.602", "0.00 | 0.00 | 0.000 | 0.146", "0.25 | 0.42 | 0.007 | 0.084", "0.50 | 0.84 | 0.029 | 0.038", "0.75 | 1.27 | 0.065 | 0.010", "1.00 | 1.69 | 0.116 | 0.000", "1.96 | 3.30 | 0.443 | 0.150", "2.90 | 4.90 | (1.050) | 0.615", "3.83 | 6.46 | – | 1.411", "4.78 | 8.07 | – | 2.609"]}, "repeats": {"HSE06_in_72_sites_at_one_k_point": {"distance_u½Å": 1.41, "relaxation_energies_eV": [0.1, 0.12], "barriers_eV": {"electron": 0.05, "hole": "over 2.5"}, "sum_of_that_cell's_own_two_relaxation_energies_at_those_structures_eV": {"HSE06 in our DFT code": 0.216, "HSE06 in VASP 6.6.1, at 600 eV": 0.213, "the RPA on HSE06's orbitals, in our DFT code, for which one k-point is rough, above all in a narrow gap": 0.099}}, "HSE06_in_240_sites_at_one_k_point": {"distance_u½Å": 1.86, "relaxation_energies_eV": [0.12, 0.15], "barriers_eV": {"electron": 0.37, "hole": "1.0 to 1.8, by where the extension begins"}, "cross_sections_at_300_K_cm²": {"electron": 3.2e-21}}, "electron's_barrier_in_HSE06_by_a_search_in_all_coordinates_eV": "0.20, by extrapolation"}, "host_crystal": {"primitive_cell_Å": ["3.1690 0.0000 0.0000", "-1.5845 2.7444 0.0000", "0.0000 0.0000 12.3240"], "supercell_matrix": [[4, 0, 0], [0, -1, -1], [3, 5, 0]], "nearest_image_Å": 12.7, "means_over_directions_in_r²SCAN": {"optical_permittivity": 11.87, "static_permittivity": 12.0, "mean_longitudinal_optical_phonon_meV": 49}, "masses_of_one_band_and_valley_in_HSE06": {"electron": {"density_of_states": 1.8, "harmonic_mean": 0.58}, "hole": {"density_of_states": 0.68, "harmonic_mean": 0.67}}}, "notes_on_the_results": {"notes_with_values_in_HSE06_unless_they_name_another_method": ["In the search for starts v_Mo(-2) had another spin within 0.1 eV, so its spin is undecided.", "In r²SCAN the search's lowest v_Mo(-2) had a net spin of 2 μB, but that method's values here are at HSE06's spin.", "At the other charge's structure v_Mo(-2) has a lower electronic state than the one whose values are given: by 0.14 eV in HSE06 (net spin 0 μB) and 0.10 eV in DD-r²SCAN (net spin 0 μB).", "In HSE06 and HISS a second electron changes its orbital between the two states, so a real capture probably passes through an excited state.", "In HISS the level stops moving along the line before it reaches the conduction band. An excited state, which an extended curve may follow, or other motions could still take it there, so this doesn't show that electrons are captured slowly."]}, "run_times": ["HSE06 relaxation and search for lower electronic states in our DFT code, 3 runs (119 atoms): 27 to 63 s each on one H200.", "HSE06 in our DFT code: both charges' relaxations, the points of both curves, and the searches for lower electronic states, 3 runs (71 to 239 atoms): 121 to 530 s each on one H200.", "HSE06 relaxation of the perfect supercell, and band edges in the primitive cell, in our DFT code, 3 runs (72 to 240 atoms): 12 to 20 s each on one H200.", "HSE06 electron–phonon couplings with the band edges in our DFT code, 2 runs (119 to 239 atoms): 72 to 224 s each on one H200.", "DD-r²SCAN in our DFT code: both charges' relaxations, the points of both curves, and the searches for lower electronic states (119 atoms): 273 s on one H200.", "DD-r²SCAN relaxation of the perfect supercell, and band edges in the primitive cell, in our DFT code (120 atoms): 14 s on one H200.", "HISS in our DFT code: both charges' relaxations, the points of both curves, and the searches for lower electronic states (119 atoms): 249 s on one H200.", "HISS relaxation of the perfect supercell, and band edges in the primitive cell, in our DFT code (120 atoms): 27 s on one H200.", "r²SCAN in our DFT code: both charges' relaxations, the points of both curves, and the searches for lower electronic states (119 atoms): 520 s on 32 vCPUs (AMD EPYC).", "r²SCAN relaxation of the perfect supercell, and band edges in the primitive cell, in our DFT code (120 atoms): 13 s on 32 vCPUs (AMD EPYC).", "HSE06 search for the two states' crossing in all coordinates, in our DFT code, 2 runs (119 atoms): 186 to 509 s each on one H200.", "two points in the RPA on HSE06's orbitals in our DFT code, in the small cell, 2 runs (71 atoms): 157 to 209 s each on one H200."]}